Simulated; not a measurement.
{"formula": "Ti2GaC", "space_group": "P6_3/mmc", "property": "lattice thermal conductivity", "of": {"temperature_K": 600}, "method": {"name": "the phonons' Boltzmann equation with three-phonon, four-phonon and isotope scattering but none by electrons, and wave-like tunnelling between branches, on forces from r²SCAN", "program": "The DFT code, phono3py 4.13 and FourPhonon 1.3, with our own scripts for the force constants", "known_error": "In our test on six metals, against the lattice's part in published calculations that have the electrons' scattering, three came within 15% and three were about 2 to 4 times too high, and four carbides and nitrides that we checked for their high values were 4 to 9 times too high."}, "notes": ["The crystal is taken as perfectly ordered, and any mixing of its elements on one kind of site, as in a solid solution, would usually lower the conductivity, and greatly if their masses differ widely.", "The conductivity is a mean over directions, for the perfect lattice as it is at 0 K, whether or not that survives to this temperature.", "The force constants were fitted to the forces in 78 randomly displaced supercells, without the long-range forces of Born charges, which need a gap.", "In r²SCAN the crystal has no gap, or one of under 0.1 eV. Heat that electrons carry, which is most of a good metal's, is left out, and so is their scattering of phonons. In our test, InAs, InSb and black phosphorus, whose calculated gaps are under 0.1 eV, came within 13% of their measured conductivities. Cu, TiC and θ-TaN came within 15% of the lattice's part in published calculations that have that scattering, but W was 4 times as high. Al was about 2 to 3.5 times as high as published even without it.", "The strongest bonds set the cubic forces' share, which says little of a loosely held atom.", "The carriers' medians are weighted by the heat that each mode carries, and that of the free path needn't be the product of the other two. These medians follow whichever modes still carry the heat, so more scattering can raise them.", "Branches are counted from the lowest at each wavevector.", "The phonons' mesh has 1,445 wavevectors, and a listed mode's share of the heat is that of all its equivalent wavevectors together. The modes nearest Γ also stand for the longer waves that the mesh misses, so their shares, and those of the lowest frequencies, depend on the mesh.", "Tunnelling between branches is in the conductivity, and is left out of the shares of the heat and of the medians. Tunnelling isn't calculated again for any figure in grains, with one isotope or without four-phonon scattering.", "The grains' walls are taken to scatter every phonon.", "The heat capacity and the diffusivity too are the vibrations' alone.", "The supercells' electrons are smeared by 0.2 eV, which weakens any anomaly that comes from the Fermi surface.", "Wavevectors q are in the reciprocal axes of the conventional cell."], "caution": "Some of these results are doubtful; see the notes after them.", "values": {"conductivity_W_per_m_K": 7.5, "conductivity_by_axis_W_per_m_K": {"a": 8.4, "b": 8.4, "c": 5.8}, "isotopically_pure_conductivity_W_per_m_K": 7.6, "conductivity_in_100_nm_grains_W_per_m_K": 4.8, "lattice_thermal_diffusivity_mm2_per_s": 2.6, "isochoric_heat_capacity_MJ_per_m3_K": 2.85, "heat_carriers": {"median_free_path_nm": 19, "median_speed_km_per_s": 4.0, "median_lifetime_ps": 4.4, "percent_of_heat_capacity_that_carries_half_the_heat": 0.72}, "frequency_below_which_heat_is_carried_cm-1": {"50%": 81, "90%": 247}, "percent_of_heat_by_frequency_cm-1": {"0 to 50": 31, "50 to 100": 23, "100 to 150": 10, "150 to 200": 13, "200 to 250": 14, "250 to 300": 7, "over 300": 2}, "percent_of_heat_by_branch": {"1": 15, "2": 19, "3": 16, "4": 2, "5": 7, "6": 4, "7 to 24": 36}, "modes_that_carry_the_most_heat": [{"branch": 2, "at": "q = (1/17, 0, 0)", "equivalent_wavevectors": 6, "frequency_cm-1": 33, "speed_km_per_s": 4.3, "lifetime_ps": 97, "percent_of_heat": 7.6}, {"branch": 3, "at": "q = (1/17, 0, 0)", "equivalent_wavevectors": 6, "frequency_cm-1": 54, "speed_km_per_s": 6.4, "lifetime_ps": 35, "percent_of_heat": 6.1}, {"branch": 3, "at": "q = (0, 0, 1/5)", "equivalent_wavevectors": 2, "frequency_cm-1": 36, "speed_km_per_s": 7.1, "lifetime_ps": 120, "percent_of_heat": 5.8}, {"branch": 1, "at": "q = (1/17, 0, 1/5)", "equivalent_wavevectors": 12, "frequency_cm-1": 40, "speed_km_per_s": 4.2, "lifetime_ps": 47, "percent_of_heat": 5.6}, {"branch": 2, "at": "q = (1/17, 0, 1/5)", "equivalent_wavevectors": 12, "frequency_cm-1": 40, "speed_km_per_s": 4.2, "lifetime_ps": 36, "percent_of_heat": 4.4}, {"branch": 1, "at": "q = (1/17, 0, 0)", "equivalent_wavevectors": 6, "frequency_cm-1": 33, "speed_km_per_s": 4.5, "lifetime_ps": 37, "percent_of_heat": 3.1}, {"branch": 3, "at": "q = (1/17, 0, 1/5)", "equivalent_wavevectors": 12, "frequency_cm-1": 64, "speed_km_per_s": 6.5, "lifetime_ps": 9.6, "percent_of_heat": 2.7}, {"branch": 2, "at": "q = (1/17, 0, 2/5)", "equivalent_wavevectors": 12, "frequency_cm-1": 55, "speed_km_per_s": 3.9, "lifetime_ps": 26, "percent_of_heat": 2.1}], "heat_capacity_weighted_anharmonic_linewidth_percent_of_frequency": 2.6, "cubic_forces_at_classical_thermal_displacements_percent_of_harmonic": 18, "four_phonon_percent_of_heat_carrying_phonons_scattering": 11, "tunnelling_percent_of_conductivity": 1}, "structure": {"cell": {"a": 3.068, "c": 13.356}, "sites": [["Ti", "4f", "1/3", "2/3", 0.5855], ["Ga", "2c", "1/3", "2/3", 0.25], ["C", "2a", 0, 0, 0]], "relaxed_in": "r²SCAN", "starting_structure": "a calculated one from the Materials Project"}, "ground_state": {"method": "r²SCAN", "program": "dft", "energy_above_hull_meV_per_atom": 0, "magnetic_order": "none"}, "notes_on_the_results": {"notes": ["Its phonons live so long that scattering by electrons, which is left out, may well dominate. So the conductivity may be several times too high, and fall too fast with temperature.", "The conductivity would be 17% higher without four-phonon scattering, and 2% lower in the relaxation-time approximation.", "Our own correction for the longest sound waves, which phono3py's mesh samples poorly, gives 14% of the conductivity.", "A separate calculation of its harmonic spectrum, by frozen waves, found no imaginary mode at its own wavevectors."]}, "run_times": {"this_property": ["Drawing of randomly displaced supercells: 1 s on 4 vCPUs (Intel Xeon).", "r²SCAN single point, 82 runs: from 9 s (24 atoms, 50 k-points) to 74 s (40 atoms, 105 k-points) on 16 vCPUs, summing to 34 min.", "phono3py and FourPhonon, phonon Boltzmann transport with three-phonon scattering and randomly sampled four-phonon processes, after a fit of force constants to given forces (8 atoms, 1,445 three-phonon q-points): 2.1 min on 16 vCPUs (AMD EPYC).", "Together these used 9.8 vCPU-hours."]}}